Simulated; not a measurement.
{"material": "monolayer GeSe on Re(0001)", "family": "contacts to monolayer semiconductors", "design": {"channel": "GeSe", "contact": "Re", "face": null}, "system": "monolayer GeSe on Re(0001)", "channel": "GeSe", "contact": "Re", "contact_structure": "hcp", "contact_face": "(0001)", "method": "One unstrained sheet on a slab of the contact, relaxed in r²SCAN+rVV10 by our DFT code, with 0.1 eV of Gaussian smearing, from a structure that the learned potential PET-MAD had chosen and relaxed. The free sheet's HSE06 band edges, with spin–orbit shifts from r²SCAN in VASP, are placed by the electrostatic potential at the sheet's innermost atoms. The values are the cells' weighted mean.", "check_against_measurements": {"summary": "Against published spectra of 18 monolayers on clean conductors (such as those of Bruix et al.), hole barriers were 0.20 eV off (root mean square, and 0.64 at worst), and the change from one channel to another 0.13 eV off, while three monolayer transistors' electron barriers (Xing et al. and Liu et al.) were 0.16 to 0.63 eV under the calculated ones. The change from one contact to another is much less sure: in those spectra it was 0.23 eV off, no better than predicting no change (0.20), and in devices, mostly of thicker flakes that were calculated as one sheet, it was 0.34 eV off against 0.42, a gain that rests on one laboratory's series, with only 5 of 14 large calculated changes measured at half their size or more. One more measured contact gave no result, as its relaxation didn't settle. A later comparison, with one spectrum each of MoSSe, WSSe, PtTe₂, phosphorene, arsenene and PbI₂ (such as that of Sakano et al.), was worse: their hole barriers were 0.38 eV off (0.73 for phosphorene), and a change of channel 0.41 eV, against 0.73 for predicting none. Beyond those, only the dichalcogenides of Mo and W, PtSe₂, InSe and GaSe were compared. The other properties, the metallic compounds and most of the other contacts weren't.", "properties": {"electron barrier": {"bar": "missed, with an error of 0.23 eV in a change of contact in spectra, against 0.20 for predicting no change, though it met the bar in devices and, over all the spectra, for a change of channel", "least_change_taken_as_resolved": "0.45 eV"}, "hole barrier": {"bar": "missed, with an error of 0.23 eV in a change of contact in spectra, against 0.20 for predicting no change, though it met the bar in devices and, over all the spectra, for a change of channel", "least_change_taken_as_resolved": "0.45 eV"}}, "failed": {"a barrier's change between two contacts, against spectra": "an error in a change of 0.23 eV, against a bar of 0.40 and 0.20 for predicting no change, though it beat that against devices"}}, "limits": "This is an ideal, clean and static contact to an undoped sheet, unlike a metal that is evaporated straight onto one. The free sheet's edges are moved rigidly, which leaves out the contact's screening of the gap and the mixing of their states. Barriers read from transistors can be far lower. Only pure Fe, Co and Ni have spin, and no charge density wave is looked for, though a contact's free top layer can relax into one. The sheet can shift one thin slab's work function by up to about 0.3 eV.", "caution": "Some of these results are doubtful; see the notes after them.", "definitions": "The electron barrier is the sheet's conduction edge less the Fermi level, and the hole barrier the Fermi level less its valence edge. The spacing is between the two facing planes of atoms. The work of separation parts the two without letting either relax.", "free_sheet": {"structure": "puckered", "lattice_A": [3.768, 4.628], "ionisation_energy_eV": 5.114, "electron_affinity_eV": 3.244}, "values": {"electron_barrier_eV": 0.901, "hole_barrier_eV": 0.969, "work_function_of_slab_underside_eV": 5.038, "vacuum_level_change_on_adding_sheet_eV": -0.65, "rigid_work_of_separation_J_per_m2": 2.447, "spacing_between_outer_planes_A": 2.351}, "cells": [{"contact_thickness": "4 planes", "contact_strains": [0.0271, -0.029], "area_A2": 52.32, "weight": 0.5, "values": {"electron_barrier_eV": 0.948, "hole_barrier_eV": 0.923, "work_function_of_slab_underside_eV": 5.039, "vacuum_level_change_on_adding_sheet_eV": -0.592, "rigid_work_of_separation_J_per_m2": 2.438, "spacing_between_outer_planes_A": 2.357}, "largest_force_eV_per_A": 0.026, "structure_from_learned_potential": {"cell_A": [[0.0, 4.628, 0.0], [-11.305, 0.0, 0.0], [0.0, 0.0, 25.845]], "symbols": ["Ge", "Ge", "Se", "Se", "Ge", "Ge", "Se", "Se", "Ge", "Ge", "Se", "Se", "Re", "Re", "Re", "Re", "Re", "Re", "Re", "Re", "Re", "Re", "Re", "Re", "Re", "Re", "Re", "Re", "Re", "Re", "Re", "Re", "Re", "Re", "Re", "Re", "Re", "Re", "Re", "Re", "Re", "Re", "Re", "Re"], "positions_A": [[-17.457, 3.64, 15.64], [-16.04, 5.862, 18.845], [-17.919, 4.229, 18.135], [-15.779, 6.634, 16.302], [-14.122, 3.74, 15.853], [-12.216, 5.863, 18.845], [-14.127, 4.292, 18.832], [-12.472, 6.624, 16.298], [-10.801, 3.638, 15.64], [-8.476, 5.903, 18.228], [-10.333, 4.227, 18.139], [-8.48, 6.036, 15.594], [-1.402, 2.31, 13.638], [-0.025, 0.071, 13.501], [-4.248, 2.312, 13.64], [-2.826, 0.032, 13.517], [-7.115, 2.337, 13.663], [-5.626, 0.074, 13.501], [-9.837, 2.335, 13.661], [-8.477, 0.038, 13.486], [-1.413, 0.771, 11.422], [0.0, 3.085, 11.422], [-4.239, 0.771, 11.422], [-2.826, 3.085, 11.422], [-7.066, 0.771, 11.422], [-5.652, 3.085, 11.422], [-9.892, 0.771, 11.422], [-8.479, 3.085, 11.422], [-1.413, 2.314, 9.124], [0.0, 0.0, 9.124], [-4.239, 2.314, 9.124], [-2.826, 0.0, 9.124], [-7.066, 2.314, 9.124], [-5.652, 0.0, 9.124], [-9.892, 2.314, 9.124], [-8.479, 0.0, 9.124], [-1.413, 0.771, 7.0], [0.0, 3.085, 7.0], [-4.239, 0.771, 7.0], [-2.826, 3.085, 7.0], [-7.066, 0.771, 7.0], [-5.652, 3.085, 7.0], [-9.892, 0.771, 7.0], [-8.479, 3.085, 7.0]]}, "structure_after_dft": {"cell_A": [[0.0, 4.628, 0.0], [-11.305, 0.0, 0.0], [0.0, 0.0, 25.845]], "symbols": ["Ge", "Ge", "Se", "Se", "Ge", "Ge", "Se", "Se", "Ge", "Ge", "Se", "Se", "Re", "Re", "Re", "Re", "Re", "Re", "Re", "Re", "Re", "Re", "Re", "Re", "Re", "Re", "Re", "Re", "Re", "Re", "Re", "Re", "Re", "Re", "Re", "Re", "Re", "Re", "Re", "Re", "Re", "Re", "Re", "Re"], "positions_A": [[-17.502, 3.708, 15.731], [-16.0, 5.935, 18.824], [-17.941, 4.341, 18.343], [-15.879, 6.588, 16.236], [-14.131, 3.667, 15.884], [-12.264, 5.935, 18.824], [-14.132, 4.309, 18.868], [-12.384, 6.586, 16.235], [-10.761, 3.705, 15.73], [-8.48, 6.035, 18.384], [-10.324, 4.341, 18.346], [-8.479, 6.166, 15.616], [-1.396, 2.301, 13.577], [-0.03, 0.028, 13.514], [-4.256, 2.301, 13.576], [-2.826, -0.003, 13.524], [-7.101, 2.333, 13.585], [-5.623, 0.027, 13.514], [-9.857, 2.333, 13.585], [-8.479, 0.058, 13.51], [-1.413, 0.771, 11.447], [0.0, 3.085, 11.447], [-4.239, 0.771, 11.447], [-2.826, 3.085, 11.447], [-7.066, 0.771, 11.447], [-5.652, 3.085, 11.447], [-9.892, 0.771, 11.447], [-8.479, 3.085, 11.447], [-1.413, 2.314, 9.118], [0.0, 0.0, 9.118], [-4.239, 2.314, 9.118], [-2.826, 0.0, 9.118], [-7.066, 2.314, 9.118], [-5.652, 0.0, 9.118], [-9.892, 2.314, 9.118], [-8.479, 0.0, 9.118], [-1.413, 0.771, 7.034], [0.0, 3.085, 7.034], [-4.239, 0.771, 7.034], [-2.826, 3.085, 7.034], [-7.066, 0.771, 7.034], [-5.652, 3.085, 7.034], [-9.892, 0.771, 7.034], [-8.479, 3.085, 7.034]]}}, {"contact_thickness": "5 planes", "contact_strains": [0.0271, -0.029], "area_A2": 52.32, "weight": 0.5, "values": {"electron_barrier_eV": 0.855, "hole_barrier_eV": 1.015, "work_function_of_slab_underside_eV": 5.037, "vacuum_level_change_on_adding_sheet_eV": -0.709, "rigid_work_of_separation_J_per_m2": 2.455, "spacing_between_outer_planes_A": 2.346}, "largest_force_eV_per_A": 0.024, "structure_from_learned_potential": {"cell_A": [[0.0, 4.628, 0.0], [-11.305, 0.0, 0.0], [0.0, 0.0, 28.089]], "symbols": ["Ge", "Ge", "Se", "Se", "Ge", "Ge", "Se", "Se", "Ge", "Ge", "Se", "Se", "Re", "Re", "Re", "Re", "Re", "Re", "Re", "Re", "Re", "Re", "Re", "Re", "Re", "Re", "Re", "Re", "Re", "Re", "Re", "Re", "Re", "Re", "Re", "Re", "Re", "Re", "Re", "Re", "Re", "Re", "Re", "Re", "Re", "Re", "Re", "Re", "Re", "Re", "Re", "Re"], "positions_A": [[-8.979, 3.64, 17.881], [-7.562, 5.863, 21.088], [-9.441, 4.231, 20.375], [-7.298, 6.639, 18.546], [-5.643, 3.745, 18.1], [-3.736, 5.864, 21.089], [-5.649, 4.295, 21.077], [-3.995, 6.628, 18.542], [-2.322, 3.639, 17.881], [0.002, 5.905, 20.47], [-1.854, 4.229, 20.381], [-0.002, 6.034, 17.835], [-1.359, 2.335, 15.903], [0.001, 0.038, 15.727], [-4.229, 2.312, 15.88], [-2.852, 0.076, 15.742], [-7.074, 2.313, 15.881], [-5.653, 0.034, 15.759], [-9.94, 2.337, 15.904], [-8.452, 0.078, 15.742], [-1.413, 0.771, 13.657], [0.0, 3.085, 13.657], [-4.239, 0.771, 13.657], [-2.826, 3.085, 13.657], [-7.066, 0.771, 13.657], [-5.652, 3.085, 13.657], [-9.892, 0.771, 13.657], [-8.479, 3.085, 13.657], [-1.413, 2.314, 11.398], [0.0, 0.0, 11.398], [-4.239, 2.314, 11.398], [-2.826, 0.0, 11.398], [-7.066, 2.314, 11.398], [-5.652, 0.0, 11.398], [-9.892, 2.314, 11.398], [-8.479, 0.0, 11.398], [-1.413, 0.771, 9.13], [0.0, 3.085, 9.13], [-4.239, 0.771, 9.13], [-2.826, 3.085, 9.13], [-7.066, 0.771, 9.13], [-5.652, 3.085, 9.13], [-9.892, 0.771, 9.13], [-8.479, 3.085, 9.13], [-1.413, 2.314, 7.0], [0.0, 0.0, 7.0], [-4.239, 2.314, 7.0], [-2.826, 0.0, 7.0], [-7.066, 2.314, 7.0], [-5.652, 0.0, 7.0], [-9.892, 2.314, 7.0], [-8.479, 0.0, 7.0]]}, "structure_after_dft": {"cell_A": [[0.0, 4.628, 0.0], [-11.305, 0.0, 0.0], [0.0, 0.0, 28.089]], "symbols": ["Ge", "Ge", "Se", "Se", "Ge", "Ge", "Se", "Se", "Ge", "Ge", "Se", "Se", "Re", "Re", "Re", "Re", "Re", "Re", "Re", "Re", "Re", "Re", "Re", "Re", "Re", "Re", "Re", "Re", "Re", "Re", "Re", "Re", "Re", "Re", "Re", "Re", "Re", "Re", "Re", "Re", "Re", "Re", "Re", "Re", "Re", "Re", "Re", "Re", "Re", "Re", "Re", "Re"], "positions_A": [[-9.009, 3.712, 17.946], [-7.531, 5.949, 21.058], [-9.459, 4.347, 20.53], [-7.378, 6.621, 18.488], [-5.651, 3.708, 18.134], [-3.774, 5.949, 21.059], [-5.653, 4.328, 21.067], [-3.925, 6.62, 18.487], [-2.294, 3.711, 17.945], [-0.001, 6.044, 20.578], [-1.847, 4.347, 20.534], [-0.0, 6.133, 17.836], [-1.378, 2.342, 15.845], [0.0, 0.053, 15.738], [-4.228, 2.309, 15.83], [-2.854, 0.046, 15.75], [-7.077, 2.309, 15.83], [-5.653, 0.002, 15.758], [-9.927, 2.342, 15.846], [-8.451, 0.046, 15.75], [-1.413, 0.771, 13.655], [0.0, 3.085, 13.655], [-4.239, 0.771, 13.655], [-2.826, 3.085, 13.655], [-7.066, 0.771, 13.655], [-5.652, 3.085, 13.655], [-9.892, 0.771, 13.655], [-8.479, 3.085, 13.655], [-1.413, 2.314, 11.406], [0.0, 0.0, 11.406], [-4.239, 2.314, 11.406], [-2.826, 0.0, 11.406], [-7.066, 2.314, 11.406], [-5.652, 0.0, 11.406], [-9.892, 2.314, 11.406], [-8.479, 0.0, 11.406], [-1.413, 0.771, 9.145], [0.0, 3.085, 9.145], [-4.239, 0.771, 9.145], [-2.826, 3.085, 9.145], [-7.066, 0.771, 9.145], [-5.652, 3.085, 9.145], [-9.892, 0.771, 9.145], [-8.479, 3.085, 9.145], [-1.413, 2.314, 7.031], [0.0, 0.0, 7.031], [-4.239, 2.314, 7.031], [-2.826, 0.0, 7.031], [-7.066, 2.314, 7.031], [-5.652, 0.0, 7.031], [-9.892, 2.314, 7.031], [-8.479, 0.0, 7.031]]}}], "notes_on_the_results": {"notes": ["in the first cell, the atoms of the sheet's lowest plane lie from 2.07 to 2.69 Å over the contact's top plane, and the barriers are means over places that differ by up to 0.18 eV", "in the second cell, the atoms of the sheet's lowest plane lie from 2.04 to 2.69 Å over the contact's top plane, and the barriers are means over places that differ by up to 0.20 eV", "a bond in the sheet has changed by over 10%, so the barriers only say where the free sheet's edges would lie"]}, "run_times": ["starting structure from the learned potential PET-MAD, 2 runs (44 to 52 atoms): 87 to 89 s each on 16 vCPUs (AMD EPYC).", "r²SCAN+rVV10 relaxation in our DFT code, 2 runs (44 to 52 atoms): 329 to 373 s each on 16 vCPUs (AMD EPYC, Intel Xeon).", "r²SCAN+rVV10 single point in our DFT code, 2 runs (44 to 52 atoms): 86 to 140 s each on 16 vCPUs (AMD EPYC).", "r²SCAN+rVV10 single points on the whole and its two parts in our DFT code, 2 runs (44 to 52 atoms): 147 to 172 s each on 16 vCPUs (AMD EPYC, Intel Xeon)."]}